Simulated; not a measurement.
{"formula": "Zr2RuIn", "space_group": "P2/m", "property": "Bader charges", "method": {"name": "r²SCAN, with Bader's analysis of the density", "program": "our DFT code", "known_error": "In our tests on over 100 crystals, our DFT code's and VASP's mean charges of an element differed by 0.01 e in the median, and by about 0.3 e at most, in perchlorates, where our DFT code's match a calculation with all the electrons."}, "notes": ["A Bader charge is not an oxidation state: in a salt it's usually smaller, and in an alloy it also counts how the atoms share the space.", "Our own script averages the atoms' charges, and gives any maximum of the density on a bond between two like atoms of a non-metal or metalloid to those atoms.", "Electrons between the atoms, as in an electride, count as an atom's unless the density has a maximum there."], "structure": {"cell": {"a": 3.18, "b": 3.169, "c": 7.916, "beta": 91.61}, "sites": [["Zr", "2m", 0.4818, 0, 0.2113], ["Ru", "1b", 0, 0.5, 0], ["In", "1f", 0, 0.5, 0.5]], "relaxed_in": "r²SCAN", "starting_structure": "a calculated one from the Alexandria database"}, "values": {"mean_charges_e": {"Zr": 1.26, "Ru": -1.65, "In": -0.87}, "mean_basin_volumes_Å3": {"Zr": 15.6, "Ru": 22.1, "In": 26.5}}, "ground_state": {"method": "r²SCAN", "program": "our DFT code", "energy_above_hull_meV_per_atom": 93, "magnetic_order": "none"}, "run_times": {"this_property": ["Our DFT code, r²SCAN single point with Bader charges (4 atoms, 2,520 k-points): 15 s on 16 vCPUs (AMD EPYC)."]}}